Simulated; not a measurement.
{"formula": "CaAuZnAl2", "space_group": "I4mm", "property": "relaxed structure and formation energy", "method": {"name": "r²SCAN", "program": "our DFT code", "known_error": "On alloys and other crystals with few anions or none in our tests, it missed measured formation enthalpies by 0.05 eV per atom and volumes by 1.5% on average. Its competing phases and elements may have used any of our builds. Put on one zero, their energies agreed within 0.13 meV per atom in nine of ten, but about one magnetic run in fifty ended in another state."}, "notes": ["A learned potential took the relaxation's first steps, and DFT finished it. No distortion of lower symmetry was looked for, except any that an order of spins or orbitals brings, so the crystal may be unstable against one.", "The values with spin–orbit coupling rest on a further run, with no atom moved. All the others leave it out. In our tests on six compounds, our DFT code and VASP differed by 0.01 eV per atom on average in the coupling's effect on the formation energy.", "The hull is built from a list of measured and predicted phases of these elements, in the same method. Most of those were relaxed by a learned potential and then loosely by DFT, which in a few left the potential's cell as it was.", "In our tests the cohesive energies of 22 transition metals missed by 0.4 eV per atom on average, and a compound carries its elements' errors in proportion.", "The states at the Fermi level are averaged over about 0.1 eV.", "The formation energy is relative to fcc Ca, fcc Au, hcp Zn and fcc Al.", "Our list of phases has no other structure of this formula, so none was compared."], "structure": {"cell": {"a": 4.178, "c": 11.233}, "sites": [["Ca", "2a", 0, 0, 0], ["Au", "2a", 0, 0, 0.3818], ["Zn", "2a", 0, 0, 0.6106], ["Al", "4b", 0, 0.5, 0.246]], "relaxed_in": "r²SCAN", "before_relaxation": {"source": "a calculated one from the Open Quantum Materials Database", "space_group": "I4mm", "cell": {"a": 4.17, "c": 11.474}, "sites": [["Ca", "2a", 0, 0, 0], ["Au", "2a", 0, 0, 0.3843], ["Zn", "2a", 0, 0, 0.6106], ["Al", "4b", 0, 0.5, 0.2469]]}}, "values": {"formation_energy_eV_per_atom": -0.526, "energy_above_hull_meV_per_atom": 7, "cohesive_energy_eV_per_atom": 3.36, "band_gap_eV": 0.0, "states_at_fermi_level_per_eV_per_atom": 0.37, "unenhanced_sommerfeld_coefficient_mJ_per_K2_per_mol_of_atoms": 0.88, "density_g_per_cm3": 6.04, "volume_Å3_per_atom": 19.6, "magnetic_order": "none", "formation_energy_with_spin_orbit_eV_per_atom": -0.543, "band_gap_with_spin_orbit_eV": 0.0, "states_at_fermi_level_with_spin_orbit_per_eV_per_atom": 0.37, "dimensions_of_bonding": 3, "is_polar": true, "nearest_neighbours_Å": {"Au–Zn": 2.57, "Zn–Al": 2.58, "Ca–Zn": 3.2}, "neighbours": {"Ca": "4 Zn at 3.20 Å, 4 Au at 3.24 Å and 8 Al (4 at 3.46 and 4 at 3.54 Å)", "Au": "1 Zn at 2.57 Å, 4 Al at 2.59 Å and 4 Ca at 3.24 Å", "Zn": "1 Au at 2.57 Å, 4 Al at 2.58 Å and 4 Ca at 3.20 Å", "Al": "2 Zn at 2.58 Å, 2 Au at 2.59 Å, 4 Al at 2.95 Å and 4 Ca (2 at 3.46 and 2 at 3.54 Å) [distorted cuboctahedron]"}, "lowest_mixture_of_other_formulas": [{"formula": "Ca2Au3Al4", "space_group": "Pnma", "share_of_atoms": 0.542, "formation_energy_eV_per_atom": -0.687, "structure_is_by_analogy": true}, {"formula": "CaZn2Al2", "space_group": "I4/mmm", "share_of_atoms": 0.328, "formation_energy_eV_per_atom": -0.338, "structure_is_from": "the Materials Project"}, {"formula": "Ca4Zn51", "space_group": "R-3", "share_of_atoms": 0.074, "formation_energy_eV_per_atom": -0.196, "structure_is_from": "the Materials Project"}, {"formula": "Ca4Au9Al13", "space_group": "P-6m2", "share_of_atoms": 0.056, "formation_energy_eV_per_atom": -0.639, "structure_is_by_analogy": true}], "energy_above_that_mixture_meV_per_atom": 7}, "notes_on_the_results": {"notes": ["No lower state came from starting with parallel spins."]}, "run_times": {"relaxation_and_ground_state": ["The learned potential PET-MAD, first guess at the structure, which DFT may not use (5 atoms): 8 s on 4 vCPUs (AMD EPYC).", "Our DFT code, r²SCAN single point, 5 runs (5 atoms): from 7 s (400 k-points, light settings) to 11 s (400 k-points, spin-polarised, light settings) on 4 vCPUs (AMD EPYC), summing to 46 s.", "Our DFT code, r²SCAN relaxation (5 atoms, 400 k-points, 5 steps): 12 s on 4 vCPUs (AMD EPYC).", "Our DFT code, r²SCAN single point with band energies (5 atoms, 512 k-points, bands at 187 k-points): 15 s on 4 vCPUs (AMD EPYC).", "Our DFT code, r²SCAN single point with density of states (5 atoms, 243 k-points, 1,944-point k-mesh for the density of states): 10 s on 4 vCPUs (AMD EPYC).", "Our DFT code, r²SCAN+SOC single point with density of states (5 atoms, 243 k-points, 1,944-point k-mesh for the density of states): 15 s on 16 vCPUs (AMD EPYC).", "Together these used 10 vCPU-minutes."]}}